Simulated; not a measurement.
{"series": "Loss of X from IrX2 as a radical, in the gas", "what_changes": "the ligand X", "about": "These values are gathered from the members' own records, and the series may have further members that aren't given here. A pair of members is compared in the methods that have both. The methods disagree on it if two put it in opposite orders, each by more than any stated margin, and it's otherwise too close to tell if one is within that margin. Signs are counted likewise. A percentage is null where the mean size is within the margin. Agreement between methods doesn't show that they're right.", "quantities": [{"quantity": "the reaction's enthalpy at 298 K, in kJ/mol", "methods_and_checks": ["Single points, in Gaussian bases, on PBE0-D3(BJ) structures, with shared vibrational and spin–orbit terms. CCSD(T) is in a triple-zeta basis, with MP2's correction to quadruple zeta. A member may never have been made. The check that follows covers only the members that are marked as within it. On 30 measured transition metals' bond enthalpies (nearly all to F, Cl or methyl, and none of them to Zr or Hf), ωB97M-V is off by a mean of 18 kJ/mol (4.8%), and passes the marks that were set beforehand."], "members": [{"member": "IrF2 (X = F)", "note": "IrF has a degenerate ground state, whose spin–orbit lowering (about 65 kJ/mol to first order) is treated only roughly, and may be missed in part or wholly. Every method shares that error. The DFT code warned of IrF in CCSD(T) (reference not lowest), so that method's value is less sure.", "ωB97M-V": 492.3, "PBE0-D3(BJ)": 486.2, "r²SCAN-D4": 504.1, "ωB97M(2)": 494.7, "CCSD(T)": 486.4}, {"member": "IrCl2 (X = Cl)", "note": "IrCl2 has a degenerate ground state, whose spin–orbit lowering (about 44 kJ/mol to first order) is treated only roughly, and may be missed in part or wholly. Every method shares that error. IrCl has a degenerate ground state, whose spin–orbit lowering (about 63 kJ/mol to first order) is treated only roughly, and may be missed in part or wholly. Every method shares that error.", "ωB97M-V": 392.9, "PBE0-D3(BJ)": 401.8, "r²SCAN-D4": 415.8, "ωB97M(2)": 396.0, "CCSD(T)": 389.5}, {"member": "IrBr2 (X = Br)", "note": "IrBr2 has a degenerate ground state, whose spin–orbit lowering (about 44 kJ/mol to first order) is treated only roughly, and may be missed in part or wholly. Every method shares that error. IrBr has a degenerate ground state, whose spin–orbit lowering (about 64 kJ/mol to first order) is treated only roughly, and may be missed in part or wholly. Every method shares that error.", "ωB97M-V": 324.8, "PBE0-D3(BJ)": 345.3, "r²SCAN-D4": 361.0, "ωB97M(2)": 341.2, "CCSD(T)": 336.6}, {"member": "IrI2 (X = I)", "note": "IrI2 has a degenerate ground state, whose spin–orbit lowering (about 44 kJ/mol to first order) is treated only roughly, and may be missed in part or wholly. Every method shares that error. IrI has a degenerate ground state, whose spin–orbit lowering (about 65 kJ/mol to first order) is treated only roughly, and may be missed in part or wholly. Every method shares that error.", "ωB97M-V": 259.1, "PBE0-D3(BJ)": 286.8, "r²SCAN-D4": 300.2, "ωB97M(2)": 282.5, "CCSD(T)": 277.1}], "agreement": {"margin": 4.0, "all methods": {"on_each_member's_sign": {"agree": 4, "disagree": 0}, "on_each_pair's_order": {"agree": 6, "disagree": 0}}, "PBE0-D3(BJ) against ωB97M-V": {"on_each_member's_sign": {"agree": 4, "disagree": 0}, "on_each_pair's_order": {"agree": 6, "disagree": 0}, "mean_difference": 12.8, "mean_absolute_difference_as_percent_of_the_mean_size": 4.3, "mean_absolute_difference_in_changes_between_members_as_percent_of_their_mean_size": 14.7}, "r²SCAN-D4 against ωB97M-V": {"on_each_member's_sign": {"agree": 4, "disagree": 0}, "on_each_pair's_order": {"agree": 6, "disagree": 0}, "mean_difference": 28.0, "mean_absolute_difference_as_percent_of_the_mean_size": 7.6, "mean_absolute_difference_in_changes_between_members_as_percent_of_their_mean_size": 13.2}, "ωB97M(2) against ωB97M-V": {"on_each_member's_sign": {"agree": 4, "disagree": 0}, "on_each_pair's_order": {"agree": 6, "disagree": 0}, "mean_difference": 11.3, "mean_absolute_difference_as_percent_of_the_mean_size": 3.1, "mean_absolute_difference_in_changes_between_members_as_percent_of_their_mean_size": 9.9}, "CCSD(T) against ωB97M-V": {"on_each_member's_sign": {"agree": 4, "disagree": 0}, "on_each_pair's_order": {"agree": 6, "disagree": 0}, "mean_difference": 5.12, "mean_absolute_difference_as_percent_of_the_mean_size": 2.7, "mean_absolute_difference_in_changes_between_members_as_percent_of_their_mean_size": 11.3}}}, {"quantity": "the length of the bond that breaks, in Å", "methods_and_checks": ["Relaxed in PBE0-D3(BJ), in the DFT code. On 33 measured gas-phase bond lengths, PBE0-D3(BJ) is off by a mean of 0.009 Å (0.5%), and passes the marks that were set beforehand."], "members": [{"member": "IrF2 (X = F)", "PBE0-D3(BJ)": 1.836}, {"member": "IrCl2 (X = Cl)", "PBE0-D3(BJ)": 2.175}, {"member": "IrBr2 (X = Br)", "PBE0-D3(BJ)": 2.308}, {"member": "IrI2 (X = I)", "PBE0-D3(BJ)": 2.481}]}]}